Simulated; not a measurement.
{"molecule": "SiCl2(SMe2)", "what": "The cross section and rate for the ionisation of dichloro(dimethyl sulfide)silicon by electrons, with its polarisability, in the gas", "formula": "C2H6Cl2SSi", "ligands": {"SMe2": "dimethyl sulfide"}, "about": "Each species is calculated as one molecule in vacuum, in its lowest form found. Molecules are chosen to fill series, and some have never been made.", "series": ["The ions of MCl2(SMe2), in the gas", "The ions of SiCl2L (L neutral), in the gas"], "method": {"structure": "The lowest form found of the neutral, a singlet, from starts that the learned potential OrbMol-v2 proposed. It was relaxed in ωB97X-D3(BJ), in PySCF.", "cross_section": "The binary-encounter-Bethe (BEB) model of Kim and Rudd (Phys. Rev. A 50, 3954), a formula with no fitted constant, on the binding and kinetic energies of Hartree–Fock orbitals from PySCF 2.15.1. Those are in def2-TZVP. The level with the largest share (94%) of the orbital that ωB97X-D3(BJ)'s ion lacks is moved to ωB97M-V's vertical ionisation energy, as is any that lies above that, and the others keep Hartree–Fock's energies, which are often too deep. The rates depend strongly on those levels, so they're rougher than the peak. It's the total over all the ions that a collision gives, but leaves out excitation followed by autoionisation. Orbitals of like energies are listed together. Atoms beyond Ne have that basis uncontracted, and SBKJC core potentials, after Huo and Kim (Chem. Phys. Lett. 319, 576). Ionisation from those cores is left out.", "on_G₀W₀'s_levels": "The same sum, on ωB97X-D3(BJ)'s orbitals in that basis, with their binding energies from PySCF's G₀W₀ (density-fitted, by analytic continuation), and with no level moved. Each estimates a band of the photoelectron spectrum, without spin–orbit coupling, though beyond about 20 eV a real band often breaks up into satellites. Levels that DFT puts deeper than 40 eV only keep DFT's energies, and are marked so. A level's make-up is Löwdin's, in the free atoms' orbitals.", "dipole_and_polarisability": "ωB97M-V without its VV10 term, in PySCF, with all electrons in x2c-TZVPPall and diffuse functions. The polarisability is the electronic part alone, from the dipole in small static fields."}, "checks_against_measurements": ["On 13 measured peak cross sections of main-group molecules (etchants, CO2 and halides of Si, Ga, Ge and Sn), BEB on Hartree–Fock's levels is off by a mean of 1.54 Å² (20.6%), and it misses the limits that were set beforehand (20% in values, 50% in their differences, and 85% of those with the right sign). Its mean signed error is -9.8%, and its largest is 3.71 Å². Its differences between related molecules are 38% off, and 10 of the 11 that are clearly not zero have the right sign. On those 13, BEB on G₀W₀'s levels is off by 22.7%, and misses the limits too. On 7 more (alcohols, oxides of nitrogen and C2H2), which are too few to judge, the two are off by 12.5% and 20.6%, or 16.1% and 19.5% with a rough value for SiMe4.", "The rates, and the cross sections away from the peak, aren't checked.", "On 240 measured photoelectron bands up to 20 eV, of 50 small closed-shell molecules with no metal (matched in order), G₀W₀ is off by a mean of 0.24 eV (1.6%) and at most 1.0 eV, which passes the limit of 3% that was set beforehand. On 58 measured first bands of closed shells, many with heavy atoms, G₀W₀ is off by a mean of 0.15 eV (1.3%) and at most 0.5 eV, which passes the limit of 3% that was set beforehand. Radicals' aren't checked.", "On 16 measured polarisabilities (of hydrides, halides, three metallocenes and OsO4), ωB97M-V is off by a mean of 0.31 Å³ (3.6%), which passes the limit of 6% that was set beforehand, as do its trends. It had no case like this one, so this counts as unchecked."], "vertical_ionisation_energy_eV": {"ωB97M-V": 8.35, "PBE0-D3(BJ)": 8.17, "r²SCAN-D4": 8.04, "B2GP-PLYP-D3(BJ)": 8.25, "CCSD(T)": 8.37}, "Hartree–Fock_orbitals_[binding_eV,kinetic_eV,electrons]": [[8.5, 16.7, 2, "moved to the ionisation energy"], [11.3, 23.0, 2], [11.6, 24.5, 2], [12.1, 23.5, 2], [12.6, 23.6, 2], [13.0, 20.9, 2], [13.7, 22.9, 2], [14.3, 22.3, 2], [14.9, 28.9, 2], [16.5, 27.2, 2], [16.9, 25.9, 2], [17.0, 20.9, 2], [17.6, 23.8, 2], [18.3, 18.8, 2], [23.5, 25.3, 2], [27.1, 34.1, 2], [28.7, 14.8, 2], [29.4, 14.4, 2], [30.7, 19.9, 2], [307.1, 435.9, 4]], "BEB_cross_section_Å²": {"10 eV": 0.489, "12 eV": 1.17, "15 eV": 3.32, "20 eV": 7.58, "30 eV": 13.5, "50 eV": 18.0, "70 eV": 18.7, "100 eV": 17.7, "200 eV": 13.6, "500 eV": 7.73, "1000 eV": 4.62}, "its_peak": {"eV": 68, "Å²": 18.7}, "BEB_rate_coefficient_for_Maxwellian_electrons_m³_per_s": {"kT = 2 eV": {"value": 7.1e-16, "with_the_methods'_highest_and_lowest_ionisation_energies": [7e-16, 8.3e-16]}, "kT = 3 eV": {"value": 4.8e-15, "with_the_methods'_highest_and_lowest_ionisation_energies": [4.8e-15, 5.3e-15]}, "kT = 5 eV": {"value": 2.8e-14, "with_the_methods'_highest_and_lowest_ionisation_energies": [2.8e-14, 3e-14]}, "kT = 10 eV": {"value": 1.4e-13, "with_the_methods'_highest_and_lowest_ionisation_energies": [1.4e-13, 1.4e-13]}}, "on_G₀W₀'s_levels": {"G₀W₀_levels_[binding_eV,kinetic_eV,electrons,make-up]": [[8.5, 17.8, 2, "31% Si 3p, 31% Si 3s"], [10.7, 23.4, 2, "45% S 3p, 42% Cl 3p"], [10.8, 24.7, 2, "98% Cl 3p"], [11.3, 23.7, 2, "96% Cl 3p"], [11.8, 23.7, 2, "51% Cl 3p, 26% S 3p"], [12.1, 20.7, 2, "83% Cl 3p"], [12.8, 23.1, 2, "68% Cl 3p"], [13.4, 22.7, 2, "37% Cl 3p, 24% S 3p"], [14.0, 29.7, 2, "55% C 2p, 23% H 1s"], [15.4, 27.5, 2, "60% C 2p, 35% H 1s"], [15.8, 21.3, 2, "32% C 2p, 25% Cl 3p"], [15.8, 26.2, 2, "53% C 2p, 24% H 1s"], [16.4, 23.8, 2, "55% C 2p, 27% H 1s"], [16.8, 18.2, 2, "25% C 2p"], [20.9, 26.5, 2, "27% S 3s, 24% H 1s"], [23.9, 35.0, 2, "52% C 2s, 34% H 1s"], [24.1, 14.9, 2, "88% Cl 3s"], [24.7, 14.1, 2, "76% Cl 3s"], [26.4, 19.8, 2, "37% S 3s, 28% C 2s"], [281.0, 435.5, 4, "99% C 1s", "DFT's"]], "BEB_cross_section_Å²": {"10 eV": 0.431, "12 eV": 1.39, "15 eV": 4.13, "20 eV": 9.09, "30 eV": 15.7, "50 eV": 20.4, "70 eV": 20.9, "100 eV": 19.7, "200 eV": 14.9, "500 eV": 8.44, "1000 eV": 5.03}, "its_peak": {"eV": 64, "Å²": 21.0}, "BEB_rate_coefficient_for_Maxwellian_electrons_m³_per_s": {"kT = 2 eV": 8e-16, "kT = 3 eV": 5.7e-15, "kT = 5 eV": 3.4e-14, "kT = 10 eV": 1.6e-13}, "agreement": "Its first level, at 8.46 eV, is 1% above ωB97M-V's vertical ionisation energy. Its peak is 12% above that on Hartree–Fock's levels, and its rate at kT = 3 eV is 18% above theirs."}, "in_ωB97M-V": {"dipole_moment_D": 5.14, "mean_polarisability_Å³": 16.2}, "atoms_in_ωB97X-D3(BJ)_Å": "Si 0.000 0.000 0.000; Cl -0.231 -1.210 1.736; Cl 1.588 -1.060 -0.963; C 2.336 2.255 -0.128; S 1.506 1.428 1.230; C 2.822 0.392 1.865; H 3.091 2.934 0.268; H 2.783 1.515 -0.791; H 1.580 2.824 -0.668; H 3.607 1.025 2.279; H 3.204 -0.246 1.069; H 2.384 -0.223 2.650", "run_times": ["ωB97X-D3(BJ) relaxations of a neutral species, with its vibrations, and its single points in four functionals and with spin–orbit coupling, and its ions at that structure, its Hartree–Fock orbitals and its dipole in small fields, in PySCF (12 atoms): 502 s on 8 vCPUs (AMD EPYC).", "ωB97X-D3(BJ) single points of a neutral and its cation, with the neutral's Hartree–Fock orbitals and G0W0 levels, in PySCF (12 atoms): 117 s on 4 vCPUs (Intel Xeon)."]}